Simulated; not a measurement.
{"formula": "Ag4MnSb2S6", "space_group": "P2_1/c", "property": "surface energy and band edges", "of": {"face": "(0 1 0)", "termination": "Sb, with S at 0.16 Å, S at 0.87 Å, Ag at 1.16 Å and S at 2.03 Å beneath it as cut"}, "method": {"name": "r²SCAN on a slab", "program": "dft"}, "notes": ["The cut isn't flat, but goes round some atoms.", "The cut breaks 5.7 Ag–S (2.69 to 2.73 Å) and 5.7 Mn–S (2.61 to 2.63 Å) bonds per nm², for the two new faces together.", "The slab is bare and stoichiometric. A learned potential (PET-OMat) chose its cut and starting positions, from which r²SCAN relaxed it.", "The values leave out spin–orbit coupling.", "The remaining notes are on the crystal's structure and ground state.", "r²SCAN can choose the wrong magnetic order, or give one to a crystal that really has none."], "caution": "Some of these results are doubtful; see the notes after them.", "values": {"surface_energy_J_per_m2": null, "ionisation_energy_eV": null, "electron_affinity_eV": null}, "structure": {"cell": {"a": 6.667, "b": 8.03, "c": 12.294, "beta": 120.91}, "sites": [["Ag", "4e", 0.2491, 0.2009, 0.3198], ["Ag", "4e", 0.2595, 0.5336, 0.022], ["Mn", "2a", 0, 0, 0], ["Sb", "4e", 0.3436, 0.6548, 0.3116], ["S", "4e", 0.101, 0.592, 0.7236], ["S", "4e", 0.2591, 0.2374, 0.6039], ["S", "4e", 0.3463, 0.6747, 0.514]], "relaxed_in": "r²SCAN", "starting_structure": "a measured one from the Crystallography Open Database", "slab": {"atoms": 52, "thickness_A": 16.1, "surface_cell": {"a": 6.67, "b": 10.55, "gamma": 91.9}}}, "ground_state": {"method": "r²SCAN", "program": "dft", "energy_above_hull_meV_per_atom": 17, "magnetic_order": "antiferromagnetic"}, "notes_on_the_results": {"notes": ["More than 3.5 Å below the face, neighbouring atoms move 1.2 Å against each other as the slab relaxes, so it may no longer be a piece of this crystal. So its figures are unreliable, and none is given as a value.", "The remaining notes are on the crystal's structure and ground state.", "Without a U, the gap in r²SCAN of a compound with moments on an open d shell can be several times too narrow."], "on_the_method": {"known_error": "None applies, since it gives no value."}}, "run_times": {"this_property": ["The learned potential PET-OMat, first guess at the structure, which DFT may not use (26 atoms): 8 s on 4 vCPUs (Intel Xeon).", "The learned potential PET-OMat, screening and relaxations of candidate slabs, 4 runs: from 83 s (at most 96 atoms, 1 face) to 8.4 min (at most 96 atoms, 12 faces) on 16 vCPUs (AMD EPYC), summing to 15 min.", "r²SCAN relaxation in a fixed cell, 7 runs (spin-polarised, cell with vacuum): from 38 s (26 atoms, 6 k-points, 6 steps) to 3.1 min (104 atoms, 4 k-points, 7 steps) on 16 vCPUs (AMD EPYC), summing to 13 min.", "r²SCAN single point, 12 runs (spin-polarised): from 12 s (26 atoms, 4 k-points, cell with vacuum) to 79 s (104 atoms, 4 k-points, cell with vacuum) on 16 vCPUs, summing to 7.5 min.", "r²SCAN single point with band energies, 4 runs (spin-polarised): from 12 s (26 atoms, 12 k-points, bands at 1 k-point) to 4.7 min (104 atoms, 4 k-points, bands at 14 k-points, cell with vacuum) on 16 vCPUs (AMD EPYC), summing to 11 min.", "HSE06 single point with band energies (26 atoms, 12 k-points, bands at 5 k-points, spin-polarised): 87 s on 16 vCPUs (AMD EPYC).", "HSE06 single point, 2 runs (26 atoms, 4 k-points, spin-polarised, cell with vacuum): 64 to 87 s each on 16 vCPUs (AMD EPYC).", "Together these used 13 vCPU-hours.", "These runs were for 4 cuts of its faces together."]}}